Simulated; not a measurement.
{"formula": "CaLaNi2Ga4", "space_group": "Amm2", "property": "relaxed structure and formation energy", "method": {"name": "r²SCAN", "program": "dft", "known_error": "On alloys and other crystals with few anions or none in our tests, it missed measured formation enthalpies by 0.05 eV per atom and volumes by 1.5% on average. Its competing phases and elements may have used any of our builds. Put on one zero, their energies agreed within 0.13 meV per atom in nine of ten, but about one magnetic run in fifty ended in another state."}, "notes": ["A learned potential took the relaxation's first steps, and DFT finished it. No distortion of lower symmetry was looked for, except any that an order of spins or orbitals brings, so the crystal may be unstable against one.", "The hull is built from a list of measured and predicted phases of these elements, in the same method. Most of those were relaxed by a learned potential and then loosely by DFT, which in a few left the potential's cell as it was.", "In our tests the cohesive energies of 22 transition metals missed by 0.4 eV per atom on average, and a compound carries its elements' errors in proportion.", "The states at the Fermi level are averaged over about 0.1 eV.", "A label such as Ni1 counts that element's sites, in the structure's order.", "Our list of phases has no other structure of this formula, so none was compared."], "values": {"formation_energy_eV_per_atom": -0.583, "energy_above_hull_meV_per_atom": 34, "cohesive_energy_eV_per_atom": 3.92, "band_gap_eV": 0.0, "states_at_fermi_level_per_eV_per_atom": 0.52, "unenhanced_sommerfeld_coefficient_mJ_per_K2_per_mol_of_atoms": 1.22, "density_g_per_cm3": 6.37, "volume_Å3_per_atom": 18.76, "magnetic_order": "none", "dimensions_of_bonding": 3, "is_polar": true, "nearest_neighbours_Å": {"Ni–Ga": 2.45, "Ca–Ni": 2.95, "La–Ni": 2.97}, "neighbours": {"Ca": "3 Ni (1 at 2.95 and 2 at 3.17 Å), 10 Ga (4 at 3.15, 2 at 3.25 and 4 at 3.41 Å) and 2 La at 3.65 Å", "La": "3 Ni (1 at 2.97 and 2 at 3.16 Å), 10 Ga (4 at 3.19, 2 at 3.31 and 4 at 3.39 Å), 2 Ca at 3.65 Å and 2 La at 4.02 Å [2 more Ni at 3.88 Å]", "Ni1": "6 Ga (2 at 2.45 and 4 at 2.46 Å) and 3 Ca (1 at 2.95 and 2 at 3.17 Å)", "Ni2": "6 Ga (2 at 2.45 and 4 at 2.49 Å) and 3 La (1 at 2.97 and 2 at 3.16 Å)", "Ga1": "3 Ni (1 at 2.45 and 2 at 2.46 Å), 3 Ga (1 at 2.62 and 2 at 2.80 Å), 2 La at 3.19 Å and 3 Ca (1 at 3.25 and 2 at 3.41 Å)", "Ga2": "3 Ni (1 at 2.45 and 2 at 2.49 Å), 3 Ga (1 at 2.70 and 2 at 2.80 Å), 2 Ca at 3.15 Å and 3 La (1 at 3.31 and 2 at 3.39 Å)"}, "lowest_mixture_of_other_formulas": [{"formula": "Ca3Ni4Ga4", "space_group": "I-43m", "share_of_atoms": 0.344, "formation_energy_eV_per_atom": -0.508, "structure_is_from": "the Materials Project"}, {"formula": "LaGa2", "space_group": "P6/mmm", "share_of_atoms": 0.281, "formation_energy_eV_per_atom": -0.819, "structure_is_from": "the Materials Project"}, {"formula": "CaNi2Ga3", "space_group": "Cmcm", "share_of_atoms": 0.188, "formation_energy_eV_per_atom": -0.514, "structure_is_from": "the Materials Project"}, {"formula": "LaNi2Ga3", "space_group": "Cmcm", "share_of_atoms": 0.188, "formation_energy_eV_per_atom": -0.612, "structure_is_by_analogy": true}], "energy_above_that_mixture_meV_per_atom": 34}, "structure": {"cell": {"a": 6.904, "b": 4.022, "c": 10.806}, "sites": [["Ca", "2a", 0, 0, 0], ["La", "2b", 0.5, 0, 0.1089], ["Ni", "2a", 0, 0, 0.2728], ["Ni", "2b", 0.5, 0, 0.8344], ["Ga", "4c", 0.1895, 0, 0.7245], ["Ga", "4c", 0.3048, 0, 0.3888]], "relaxed_in": "r²SCAN", "before_relaxation": {"source": "a guess, made by putting other elements into a known structure and scaling its cell", "space_group": "Amm2", "cell": {"a": 7.093, "b": 4.135, "c": 10.197}, "sites": [["Ca", "2a", 0, 0, 0], ["La", "2b", 0.5, 0, 0.1192], ["Ni", "2a", 0, 0, 0.276], ["Ni", "2b", 0.5, 0, 0.8435], ["Ga", "4c", 0.1972, 0, 0.7175], ["Ga", "4c", 0.3073, 0, 0.4025]]}}, "notes_on_the_results": {"notes": ["The formation energy is relative to fcc Ca, double hcp La, ferromagnetic fcc Ni and α-Ga.", "No lower state came from starting with parallel or opposed spins."]}, "run_times": {"relaxation_and_ground_state": ["The learned potential PET-OMat, first guess at the structure, which DFT may not use (8 atoms): 11 s on 4 vCPUs (AMD EPYC).", "r²SCAN single point, 8 runs (8 atoms): from 12 s (240 k-points, light settings) to 31 s (600 k-points) on 4 vCPUs (AMD EPYC), summing to 2.7 min.", "r²SCAN single point, 4 runs (16 atoms, spin-polarised, light settings): from 13 s (120 k-points) to 24 s (150 k-points) on 16 vCPUs (AMD EPYC), summing to 71 s.", "r²SCAN relaxation (8 atoms, 300 k-points, 7 steps): 17 s on 16 vCPUs (AMD EPYC).", "r²SCAN single point with band energies (8 atoms, 300 k-points, bands at 244 k-points): 19 s on 16 vCPUs (AMD EPYC).", "Together these used 40 vCPU-minutes."]}}